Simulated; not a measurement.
{"formula": "Cd3(BO3)2", "space_group": "P-1", "property": "effective masses", "method": {"name": "r²SCAN without spin–orbit coupling or phonons, as the bare bands' conductivity masses, averaged over each edge's carriers at 300 K", "program": "The DFT code and BoltzTraP2 26.3.1", "known_error": "We have no test on bands as narrow as its holes', whose masses depend strongly on the functional, and whose real carriers often hop as small polarons, while in our tests the electrons' masses of 12 semiconductors were 8% off HSE06's."}, "notes": ["A carrier's mass is the harmonic mean over directions.", "The distance to the next band is the least at one k-point, among the states within 0.1 eV of the edge.", "Coordinates of k are in the reciprocal axes of the conventional cell.", "The remaining notes are on the crystal's structure and ground state.", "The gap of an oxide of Zn, Cd, In or tetravalent Sn in r²SCAN is often half the real one."], "values": {"electron_mass_mₑ": 0.4, "electron_masses_by_direction_mₑ": {"at 14° from [10−1]": 0.37, "at 16° from [1−11]": 0.39, "at 15° from b": 0.44}, "electron_density_of_states_mass_mₑ": 0.39, "effective_density_of_conduction_states_at_300_K_per_cm3": 6.2e+18, "conduction_bottom_at": "Γ", "distance_to_the_next_conduction_band_eV": 3.08, "hole_mass_mₑ": 3.3, "hole_masses_by_direction_mₑ": {"at 7° from [10−1]": 1.6, "at 9° from [101]": 3.7, "at 8° from the normal to the ac plane": 45}, "hole_density_of_states_mass_mₑ": 5.2, "effective_density_of_valence_states_at_300_K_per_cm3": 3e+20, "valence_top_at": "zone-boundary point k = (0, 0.5, 0.5)", "distance_to_the_next_valence_band_eV": 0.11}, "structure": {"cell": {"a": 6.132, "b": 6.172, "c": 7.45, "alpha": 76.35, "beta": 80.67, "gamma": 82.35}, "sites": [["Cd", "2i", 0.1253, 0.2394, 0.4984], ["Cd", "2i", 0.2292, 0.0644, 0.059], ["Cd", "2i", 0.3678, 0.5565, 0.7944], ["B", "2i", 0.1204, 0.5651, 0.1386], ["B", "2i", 0.4118, 0.832, 0.3728], ["O", "2i", 0.0376, 0.4703, 0.7055], ["O", "2i", 0.1086, 0.756, 0.9967], ["O", "2i", 0.1921, 0.9267, 0.3821], ["O", "2i", 0.2937, 0.4026, 0.1154], ["O", "2i", 0.4775, 0.1733, 0.8036], ["O", "2i", 0.4879, 0.2565, 0.4722]], "relaxed_in": "r²SCAN", "starting_structure": "a calculated one from the Materials Project"}, "ground_state": {"method": "r²SCAN", "program": "dft", "energy_above_hull_meV_per_atom": 0, "magnetic_order": "none"}, "run_times": {"this_property": ["r²SCAN single point with band energies, 5 runs (22 atoms, 36 k-points): from 15 s (bands at 114 k-points) to 26 s (bands at 301 k-points) on 16 vCPUs (AMD EPYC), summing to 1.7 min.", "BoltzTraP2, band interpolation and Boltzmann transport (22 atoms, 5 bands, 639 irreducible k-points): 14 s on 4 vCPUs (AMD EPYC).", "Together these used 28 vCPU-minutes."]}}